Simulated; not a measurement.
{"formula": "CaNiGe", "space_group": "P4/nmm", "property": "plasma frequency and Fermi velocity", "method": {"name": "r²SCAN", "program": "The DFT code and BoltzTraP2 26.3.1", "known_error": "In our tests on 28 metals, its plasma frequencies missed the measured ones by 13% in the median and were mostly too high, most of all in the magnets Fe and FeSn, at 1.7 and 2.6 times the measured."}, "notes": ["BoltzTraP2 interpolated the bands from 168 irreducible k-points. The sums over the Fermi surface are at 300 K, without spin–orbit coupling. The plasma frequency is Drude's, unscreened. All electrons are taken to have one mean free path λ, which isn't calculated. Correlations that make electrons heavier are left out.", "The remaining notes are on the crystal's structure and ground state.", "A real form can lie above another if it is made at high pressure or temperature. DFT can also misrank two forms, as r²SCAN puts rutile above anatase, and hcp Co above bcc."], "values": {"plasma_frequency_eV": 4.14, "rms_fermi_velocity_1e5_m_per_s": 4.2, "resistivity_times_mean_free_path_1e-16_ohm_m2": 12.6, "lowest_plasma_frequency_eV": 2.75, "highest_plasma_frequency_eV": 4.68, "resistivity_times_mean_free_path_along_best_axis_1e-16_ohm_m2": 9.77, "resistivity_times_mean_free_path_along_worst_axis_1e-16_ohm_m2": 29.5}, "structure": {"origin_choice": 2, "cell": {"a": 4.161, "c": 6.606}, "sites": [["Ca", "2c", 0.25, 0.25, 0.3202], ["Ni", "2a", 0.75, 0.25, 0], ["Ge", "2c", 0.25, 0.25, 0.816]], "relaxed_in": "r²SCAN", "starting_structure": "a calculated one from the Materials Project"}, "ground_state": {"method": "r²SCAN", "program": "dft", "energy_above_hull_meV_per_atom": 22, "magnetic_order": "none"}, "notes_on_the_results": {"notes": ["The plasma frequency is 4.68 eV in the ab plane and 2.75 along c, with a root mean square of 4.14.", "The resistivity times λ is 9.77 × 10⁻¹⁶ Ω m² in the ab plane and 29.5 along c, with a harmonic mean of 12.6.", "The remaining notes are on the crystal's structure and ground state.", "The crystal lies 22 meV per atom above another structure of this formula, one from Alexandria in space group P2_1/c."]}, "run_times": {"this_property": ["r²SCAN single point with band energies, 2 runs (6 atoms, 384 k-points): 8 s (bands at 75 k-points) and 13 s (bands at 168 k-points) on 4 vCPUs (AMD EPYC).", "r²SCAN single point with band energies (6 atoms, 384 k-points, bands at 320 k-points): 6 s on 16 vCPUs (AMD EPYC).", "BoltzTraP2, band interpolation and Boltzmann transport, 2 runs (6 atoms, 4 bands): 3 s (75 irreducible k-points) and 4 s (168 irreducible k-points) on 4 vCPUs (Intel Xeon).", "Together these used 3.5 vCPU-minutes."]}}